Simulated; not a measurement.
{"formula": "AlVSbO6", "space_group": "P4_2nm", "property": "piezoelectric response", "method": {"name": "r²SCAN+U (U = 1 eV on V), from the Berry phases and stresses of strained cells, the Born charges and the vibrations at Γ, at 0 K, with those charges from Berry phases, and with the electronic permittivity in HSE06, in its magnetic order", "program": "dft", "known_error": "In our tests of r²SCAN on three crystals like wurtzite, d₃₃ was 2 to 20% from the measured one, and a soft crystal's coefficients, or those whose electrons' and atoms' parts largely cancel, can be much further off; none of those tests was on a magnet."}, "notes": ["Perturbation theory here doesn't take r²SCAN with spin, so the electronic permittivity, on which k² and g rest in part, is HSE06's. In our tests HSE06's electronic permittivity was 5% below the measured one in MnO, and 7 to 25% below PBEsol+U's in four oxides.", "The coefficients are the independent ones of one domain, in Voigt's notation, with x along a and y in the plane of a and b. e is for a held strain, and d for a free crystal. Both change sign in the inverted crystal.", "The values leave out spin–orbit coupling.", "The remaining notes are on the crystal's structure and ground state.", "r²SCAN+U can choose the wrong magnetic order, or give one to a crystal that really has none.", "A U can give moments to a compound with one d electron that really has none, as it does the metal SrVO₃, and VO₂, whose ions really pair."], "caution": "Some of these results are doubtful; see the notes after them.", "structure": {"cell": {"a": 4.498, "c": 8.955}, "sites": [["Al", "2a", 0, 0, 0], ["V", "2a", 0, 0, 0.3317], ["Sb", "2a", 0, 0, 0.6652], ["O", "4c", 0.1896, 0.1896, 0.1627], ["O", "4c", 0.1985, 0.1985, 0.8369], ["O", "4c", 0.2003, 0.2003, 0.4958]], "relaxed_in": "r²SCAN+U (U = 1 eV on V)", "starting_structure": "a guess, made by putting other elements into another crystal's structure, and relaxing or resizing it with learned potentials"}, "values": {"largest_longitudinal_e_C_per_m2": 0.27, "largest_longitudinal_d_pC_per_N": 0.7, "largest_shear_d_pC_per_N": 1.3, "size_of_hydrostatic_d_pC_per_N": 0.3, "largest_longitudinal_g_mV_m_per_N": 4.9, "largest_thickness_coupling_k2_percent": 0.1, "largest_shear_thickness_coupling_k2_percent": 0.1, "largest_clamped_film_e31f_C_per_m2": 0.29, "largest_harvesting_figure_GPa": 0.46, "e_C_per_m2": {"e15": -0.2, "e31": 0.0, "e33": 0.27}, "d_pC_per_N": {"d15": -1.3, "d31": -0.2, "d33": 0.7}, "elastic_constants_GPa": {"C11": 326, "C12": 191, "C13": 158, "C33": 488, "C44": 147, "C66": 236}}, "ground_state": {"method": "r²SCAN+U", "program": "dft", "energy_above_hull_meV_per_atom": 0, "magnetic_order": "antiferromagnetic"}, "notes_on_the_results": {"notes": ["The longitudinal e is largest in size along c, at +0.27 C/m². Of that, +0.09 comes from the electrons with the atoms held, and +0.18 from the atoms' shifts, to which the vibration at 421 cm⁻¹ (56% V and 35% O, by kinetic energy) gives +0.38.", "A plate's most nearly longitudinal thickness vibration has a coupling k² of up to 0.1%, with the plate's normal along c. Along it, the static permittivity with the cell held is 15.8, and the stiffness against stretching is 488 GPa. A shear thickness vibration's k² is up to 0.1%, with the normal along any direction normal to c. Its motion is along (x, y, z) = (0.00, 0.00, 1.00) if the normal lies along x, with an e of 0.20 C/m² in size and a stiffness at zero field of 147 GPa. The static permittivity along that normal is 23.4.", "In a film that its substrate holds in the plane, the transverse coefficient e₃₁,f, which is the charge on its faces for a stretch in the plane, is up to 0.29 C/m² in size, with the film's normal along (x, y, z) = (0.60, 0.60, 0.54). With that normal, e₃₁,f is +0.29 C/m² for a stretch along (x, y, z) = (−0.38, −0.38, 0.84), against +0.02 for one across that. Of the +0.29, +0.15 comes from the electrons with the atoms held, and +0.14 from the atoms' shifts, to which the vibration at 657 cm⁻¹ (89% O, by kinetic energy) gives +0.14. The harvesting figure e₃₁,f²/ε is up to 0.46 GPa, with the normal along (x, y, z) = (0.59, 0.59, 0.56), where the film's relative permittivity is 21.0.", "In size, the largest longitudinal d is 0.7 pC/N, along c. The largest voltage coefficient g of a plate with electrodes on its faces, which is d over the free crystal's permittivity, both along its normal, is 4.9 mV m/N, along c. The largest shear coefficient of any cut is 1.3 pC/N in size, with the field along any direction normal to c, and the shear in a plane that contains the field. The hydrostatic coefficient, which is the polarisation that an equal pressure on all sides gives, is 0.3 pC/N in size. For a field along the polar axis, in whichever sense gives the larger result, the least of the three principal strain coefficients is −0.2 pC/N. That is no further from zero than its error of 0.8 pC/N, so its sign isn't settled.", "For comparison, the crystal was relaxed again and calculated wholly in PBEsol, with a U of 2.4 eV on V. Its volume there is 0.5% larger. Its gap on the k-mesh is then 1.61 eV. That gives a largest longitudinal e of 0.26 C/m² and d of 0.7 pC/N. That relaxation, and any run in PBEsol with phonons or Berry phases, count in this record's times, but not in its values."]}, "run_times": {"this_property": ["r²SCAN+U finite-difference Γ-point phonons with their ground state (18 atoms, 72 k-points, spin-polarised): 3.1 min on 16 vCPUs (AMD EPYC).", "r²SCAN+U single point with Berry-phase polarisation, 27 runs (18 atoms, spin-polarised): from 15 s (196 k-points) to 45 s (256 k-points) on 16 vCPUs (AMD EPYC), summing to 12 min.", "HSE06 single point (18 atoms, 32 k-points, spin-polarised): 2.0 min on 16 vCPUs (AMD EPYC).", "HSE06 DFPT permittivity and Born charges with their ground state (18 atoms, 32 k-points, further k-points of its own for the field's response, spin-polarised): 3.7 min on 32 vCPUs (AMD EPYC).", "PBEsol+U single point, 5 runs (18 atoms, spin-polarised): from 10 s (36 k-points, light settings) to 28 s (192 k-points) on 4 vCPUs (AMD EPYC), summing to 83 s.", "PBEsol+U search for the lowest filling of the orbitals, 2 runs (18 atoms, 18 k-points, spin-polarised, light settings): 9 to 29 s each on 4 vCPUs (AMD EPYC).", "PBEsol+U relaxation (18 atoms, 75 k-points, spin-polarised, 5 steps): 12 s on 16 vCPUs (AMD EPYC).", "PBEsol+U single point with band energies, 3 runs (18 atoms, 192 k-points, spin-polarised): from 14 s (bands at 34 k-points) to 23 s (bands at 88 k-points) on 16 vCPUs (AMD EPYC), summing to 54 s.", "PBEsol+U DFPT Γ-point phonons, permittivity and Born charges with their ground state (18 atoms, 72 k-points, further k-points of its own for the field's response, spin-polarised): 99 s on 16 vCPUs (AMD EPYC).", "PBEsol+U single point with Berry-phase polarisation, 3 runs (18 atoms, 256 k-points, spin-polarised): 36 to 44 s each on 4 vCPUs (AMD EPYC), summing to 2.0 min.", "PBEsol+U single point with Berry-phase polarisation, 2 runs (18 atoms, 256 k-points, spin-polarised): 33 s each on 16 vCPUs (AMD EPYC).", "Together these used 7.7 vCPU-hours."]}}